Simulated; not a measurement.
{"formula": "Rb2KTbF6", "space_group": "P2_1/c", "property": "relaxed structure and formation energy", "method": {"name": "r²SCAN", "program": "our DFT code", "known_error": "On compounds of trivalent lanthanides with 4f in the core in our tests, it missed measured volumes by 1.5% and five formation enthalpies by 0.1 eV per atom on average. Its competing phases and elements may have used any of our builds. Put on one zero, their energies agreed within 0.13 meV per atom in nine of ten, but about one magnetic run in fifty ended in another state."}, "notes": ["A learned potential took the relaxation's first steps, and DFT finished it. No distortion of lower symmetry was looked for, except any that an order of spins or orbitals brings, so the crystal may be unstable against one.", "The hull is built from a list of measured and predicted phases of these elements, in the same method. Most of those were relaxed by a learned potential and then loosely by DFT, which in a few left the potential's cell as it was.", "A label such as F1 counts that element's sites, in the structure's order.", "The formation energy is relative to bcc Rb, bcc K, hcp Tb (taken without spin, though weak 5d moments would lower that metal by about 20 meV per atom in r²SCAN with 4f frozen) and F₂ molecules.", "Our list of phases has no other structure of this formula, so none was compared.", "Tb is calculated as trivalent, with its 4f electrons held in the core, so their moment and levels are left out. Its PAW file is pslibrary's, regenerated with an added f projector that was set by agreement with VASP.", "The gap in r²SCAN is usually too narrow, unless a real 4f level lies inside it."], "values": {"formation_energy_eV_per_atom": -3.577, "energy_above_hull_meV_per_atom": 15, "band_gap_eV": 7.29, "gap_is_direct": false, "least_direct_gap_eV": 7.33, "density_g_per_cm3": 4.03, "volume_Å3_per_atom": 19.89, "magnetic_order_without_4f_moments": "none", "dimensions_of_bonding": 3, "is_polar": false, "nearest_neighbours_Å": {"Tb–F": 2.19, "K–F": 2.59, "Rb–F": 2.79}, "neighbours": {"Rb": "8 F at 2.79 to 3.36 Å [1 more F at 3.81 Å]", "K": "6 F (2 at 2.59, 2 at 2.60 and 2 at 2.63 Å) [KF₆ octahedron, angles 86 to 94°]", "Tb": "6 F at 2.19 Å [TbF₆ octahedron]", "F1": "1 Tb at 2.19 Å, 1 K at 2.59 Å and 3 Rb (1 at 2.82, 1 at 3.10 and 1 at 3.24 Å)", "F2": "1 Tb at 2.19 Å, 1 K at 2.63 Å and 3 Rb (1 at 2.81, 1 at 3.03 and 1 at 3.36 Å)", "F3": "1 Tb at 2.19 Å, 1 K at 2.60 Å and 2 Rb at 2.79 and 2.86 Å"}, "shortest_distances_of_other_pairs_Å": {"Rb–K": 3.79, "Rb–Tb": 3.81}, "lowest_mixture_of_other_formulas": [{"formula": "Rb2TbF5", "space_group": "Pnma", "share_of_atoms": 0.8, "formation_energy_eV_per_atom": -3.757, "structure_is_from": "Alexandria"}, {"formula": "KF", "space_group": "Fm-3m", "share_of_atoms": 0.2, "formation_energy_eV_per_atom": -2.929, "structure_is_from": "the Materials Project"}], "energy_above_that_mixture_meV_per_atom": 15}, "structure": {"cell": {"a": 6.486, "b": 6.665, "c": 11.219, "beta": 124.88}, "sites": [["Rb", "4e", 0.234, 0.0463, 0.748], ["K", "2a", 0, 0, 0], ["Tb", "2d", 0.5, 0, 0.5], ["F", "4e", 0.1869, 0.1867, 0.4573], ["F", "4e", 0.2616, 0.7341, 0.444], ["F", "4e", 0.3661, 0.0393, 0.2728]], "relaxed_in": "r²SCAN", "before_relaxation": {"source": "a calculated one from the Alexandria database", "space_group": "P2_1/c", "cell": {"a": 6.582, "b": 6.759, "c": 11.408, "beta": 124.85}, "sites": [["Rb", "4e", 0.2351, 0.0447, 0.7476], ["K", "2a", 0, 0, 0], ["Tb", "2d", 0.5, 0, 0.5], ["F", "4e", 0.1874, 0.1839, 0.4576], ["F", "4e", 0.265, 0.7338, 0.4438], ["F", "4e", 0.3678, 0.0404, 0.2746]]}}, "notes_on_the_results": {"notes": ["The relaxed crystal is itself among the listed phases, one built by analogy with a form of Rb₂KYF₆.", "Holding 4f in the core leaves false steps in formation energy from one lanthanide to the next. The energy above the hull mostly cancels these steps. A frozen 4f shell overstates the lanthanides' contraction. In our r²SCAN tests against measured cells, insulators' volumes were typically 2% too large with Pr or Nd and 1 to 2% too small with Dy to Tm, against 0.5% too large with Y, La or Lu. Tb's filled 4f level can really lie above the anions' bands, and narrow the gap greatly. Tb₂O₃'s measured optical gap is 3.8 eV (quoted by Gillen et al., arXiv:1208.0503), while in our test HSE06 gave 5.1 with Tb's 4f shell frozen.", "No moments survive from a start with parallel spins.", "The band gap is indirect, from the zone-boundary point k = (0, 0.5, 0.5) to Γ. The least direct gap lies at Γ. Here k is in the reciprocal axes of the conventional cell."]}, "run_times": {"relaxation_and_ground_state": ["The learned potential PET-OMat, first guess at the structure, which DFT may not use (20 atoms): 6 s on 4 vCPUs (Intel Xeon).", "Our DFT code, r²SCAN single point (20 atoms, 24 k-points, spin-polarised): 34 s on 4 vCPUs (Intel Xeon).", "Our DFT code, r²SCAN single point (20 atoms, 96 k-points): 15 s on 16 vCPUs (Intel Xeon).", "Our DFT code, r²SCAN relaxation (20 atoms, 24 k-points, 5 steps): 14 s on 16 vCPUs (Intel Xeon).", "Our DFT code, r²SCAN single point with band energies, 2 runs (20 atoms, 24 k-points): 12 s (bands at 21 k-points) and 14 s (bands at 79 k-points) on 16 vCPUs (Intel Xeon).", "Together these used 17 vCPU-minutes."]}}